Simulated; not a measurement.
{"formula": "As2Se3", "space_group": "C2/m", "property": "a dopant's or impurity's charge states, levels and formation energy", "of": {"defect": "interstitial Pt"}, "series": ["Guests between the atoms in As2Se3 (C2/m)", "Pt between the atoms in different crystals"], "results": {"r²SCAN+rVV10": {"method": {"name": "r²SCAN+rVV10 supercell at one k-point, searched from several starting structures in PBEsol, with more supplied afterwards, corrected for its size, and set against HSE06's band edges, with the energies of the states that are stable or nearly so from a larger supercell of 100 atoms at four k-points", "program": "VASP 6.6.1 for the supercells and the alignment of the band edges, and our DFT code for the host's permittivities, gap in HSE06 and competing phases, with our own scripts for the search, the relaxations and the size correction", "known_error": "As it's run here, against 10 measured levels of interstitials (all in Si or Ge), this method was 0.08 eV off on average, or 7% of the gap (18% at worst), where guessing mid-gap is 27% off. Any that it didn't find in the gap (2) count as at its edge. That passed our mark. As it's run here, against 33 measured levels of 4d and 5d metals on a site (21 in Si or Ge), this method was 0.18 eV off on average, or 14% of the gap (35% at worst), and mostly too high, where guessing mid-gap is 26% off. Any that it didn't find in the gap (5) count as at its edge. That passed our mark. For impurities of all sorts it missed our pass mark in Ge, since it lacked over a fifth of the levels and it often mistook the change from one guest to another: 29 levels were 24% of the gap off on average, and mostly too high. The tests of the method as it's run here weren't blind: the calculation, and our rules for which values count, were refined after results on those cases had been seen, though nothing was fitted to them. Formation energies were checked only for 8 interstitial 3d metals in Si, and were 0.43 eV (16%) from measured ones on average, and mostly too low.", "formation_energies": "They are VASP's, all lowered by 0.01 eV, which is our DFT code's difference from it on single points at a charge of 0, each with its own elements. That is because VASP's PAW files here are lighter."}, "values": {"host_band_gap_in_HSE06_eV": 1.06, "stable_charges": [4, 2, 0, -2], "transition_levels": [{"charges": "+4/+2", "above_valence_band_eV": 0.1, "below_conduction_band_eV": 0.96}, {"charges": "+2/0", "above_valence_band_eV": 0.39, "below_conduction_band_eV": 0.67}, {"charges": "0/-2", "above_valence_band_eV": 0.58}], "formation_energy_with_fermi_level_at_valence_band_top_eV": {"+4": 0.87, "+3": 1.12, "+2": 1.06, "+1": 1.76, "0": 1.85, "-1": 2.71, "-2": 3.01}, "formation_energy_with_fermi_level_in_mid_gap_eV": 1.85, "growth_for_these_energies": {"favours_the_defect": "most", "chemical_potentials_from_elements_at_0_K_eV": {"Pt": -1.27}, "in_equilibrium_with": ["solid PtSe₂ from the Materials Project", "solid PtAs₂ from the Materials Project"]}, "capture_of_a_carrier": {"charge_before": 1, "captures": "hole", "zero_phonon_line_eV": 0.7, "relaxation_energy_eV": null, "mean_phonon_energy_meV": null, "huang_rhys_factor": null, "classical_barrier_to_nonradiative_capture_eV": null, "emission_peak_if_radiative_eV": null, "emission_width_at_300_K_eV": null}}, "bader_charges": {"method": "Bader's partition of r²SCAN+rVV10's density in our DFT code, on VASP's structures and spins, in units of e. They are usually much smaller than formal charges.", "by_the_cell's_charge": {"+4": {"guest": 0.23, "nearest_neighbours": [{"element": "Se", "count": 6, "mean_charge": -0.23, "in_the_perfect_crystal": -0.4}]}, "+2": {"guest": -0.03, "nearest_neighbours": [{"element": "As", "count": 1, "mean_charge": 0.62, "in_the_perfect_crystal": 0.66}, {"element": "Se", "count": 3, "mean_charge": -0.29, "in_the_perfect_crystal": -0.39}]}, "0": {"guest": -0.19, "nearest_neighbours": [{"element": "As", "count": 2, "mean_charge": 0.52, "in_the_perfect_crystal": 0.54}, {"element": "Se", "count": 2, "mean_charge": -0.32, "in_the_perfect_crystal": -0.4}]}, "−2": {"guest": -0.23, "nearest_neighbours": [{"element": "As", "count": 2, "mean_charge": 0.32, "in_the_perfect_crystal": 0.54}, {"element": "Se", "count": 2, "mean_charge": -0.36, "in_the_perfect_crystal": -0.42}]}}}, "second_code": {"method": "Our DFT code repeated the stable states in r²SCAN+rVV10 as single points on VASP's structures and spins, with its own PAW files and its own energies of the elements. It then searched each for a lower electronic state, with the spin free and the atoms held. The structures, the band edges, any change in a larger supercell and any hydrogen-like estimate are taken from the first calculation, so those aren't checked.", "levels_above_valence_band": {"(+4/+2)": {"VASP_eV": 0.1, "dft_eV": 0.09, "difference_as_percent_of_the_gap": -0.6}, "(+2/0)": {"VASP_eV": 0.39, "dft_eV": 0.39, "difference_as_percent_of_the_gap": -0.1}, "(0/−2)": {"VASP_eV": 0.58, "dft_eV": 0.59, "difference_as_percent_of_the_gap": 1.0}}, "formation_energy_from_the_elements_in_mid_gap": {"VASP_eV": 0.59, "dft_eV": 0.58, "difference_as_percent": -1.9}, "search_by_charge": {"+4": "It found no state more than 0.05 eV lower.", "+2": "It found no state more than 0.05 eV lower.", "0": "It found no state more than 0.05 eV lower.", "−2": "It found no state more than 0.05 eV lower."}}, "g0w0": {"method": "Our DFT code ran G₀W₀ from r²SCAN, without spin–orbit coupling, on the host's own cell, with a k-mesh of 7×4×3, and on the defect's closed shells, with the supercell's 50 sites and one k-point. A closed shell's quasiparticle gives the level with the atoms held, and our own code corrects that for the cell's size, taking its charge as a point. VASP's energy of the relaxation that follows is added where an electron leaves, and subtracted where one arrives. A level that takes several electrons at once is the mean of its steps. These levels weren't converged in the cell's size or checked against measurements, and a d or f level can depend strongly on the functional from which G₀W₀ starts.", "host's_gap_eV": 1.04, "levels": {"(+4/+2)": {"r²SCAN+rVV10's_level_as_percent_of_HSE06's_gap": 9, "G₀W₀'s_level_above_its_valence_band_eV": 0.05, "as_percent_of_its_gap": 4, "steps": [{"from_charge": 4, "to_charge": 3, "G₀W₀'s_level_with_the_atoms_held_eV": 0.76, "r²SCAN+rVV10's_relaxation_energy_eV": 0.17, "change_in_a_larger_supercell_eV": -0.32, "doubt": "The guest has a host atom's site at a charge of +4 but not at +3, so this relaxation energy includes that rearrangement."}, {"from_charge": 2, "to_charge": 3, "G₀W₀'s_level_with_the_atoms_held_eV": -0.28, "r²SCAN+rVV10's_relaxation_energy_eV": 0.23, "change_in_a_larger_supercell_eV": -0.14}]}}}}, "HSE06": {"method": {"name": "HSE06 supercell at one k-point, with the atoms relaxed from where r²SCAN+rVV10 left them after a search in PBEsol, and also from where the other hybrid did, and from the structures that were supplied afterwards, and corrected for its size, with r²SCAN+rVV10's changes of energy in a larger supercell of 100 atoms at four k-points", "program": "Our DFT code, after the semilocal runs in VASP 6.6.1, with our own scripts for the search, the relaxations and the size correction", "known_error": "As it's run here, against 9 measured levels of interstitials (all in Si or Ge), this method was 0.13 eV off on average, or 12% of the gap (28% at worst), where guessing mid-gap is 26% off. Any that it didn't find in the gap (2) count as at its edge. That missed our pass mark, since it lacked over a fifth of the levels. It gave no value for 1 more. As it's run here, against 33 measured levels of 4d and 5d metals on a site (21 in Si or Ge), this method was 0.12 eV off on average, or 10% of the gap (32% at worst), and mostly too high, where guessing mid-gap is 26% off. Any that it didn't find in the gap (6) count as at its edge. That passed our mark. For impurities of all sorts it missed our pass mark in Ge, since it lacked over a fifth of the levels and it often mistook the change from one guest to another: 30 levels were 24% of the gap off on average, and mostly too high. The tests of the method as it's run here weren't blind: the calculation, and our rules for which values count, were refined after results on those cases had been seen, though nothing was fitted to them."}, "values": {"host_band_gap_eV": 1.02, "stable_charges": [4, 2, 0, -2], "transition_levels": [{"charges": "+4/+2", "above_valence_band_eV": 0.02, "below_conduction_band_eV": 1.0}, {"charges": "+2/0", "above_valence_band_eV": 0.46, "below_conduction_band_eV": 0.56}, {"charges": "0/-2", "above_valence_band_eV": 0.66, "below_conduction_band_eV": 0.36}]}}, "DD-RSH-CAM": {"method": {"name": "DD-RSH-CAM supercell at one k-point, with the atoms relaxed from where r²SCAN+rVV10 left them after a search in PBEsol, and also from where the other hybrid did, and from the structures that were supplied afterwards, and corrected for its size, with r²SCAN+rVV10's changes of energy in a larger supercell of 100 atoms at four k-points", "program": "Our DFT code, after the semilocal runs in VASP 6.6.1, with our own scripts for the search, the relaxations and the size correction", "known_error": "As it's run here, against 9 measured levels of interstitials (all in Si or Ge), this method was 0.23 eV off on average, or 20% of the gap (54% at worst), and mostly too high, where guessing mid-gap is 26% off. Any that it didn't find in the gap (2) count as at its edge. That missed our pass mark, since it lacked over a fifth of the levels. It gave no value for 1 more. As it's run here, against 31 measured levels of 4d and 5d metals on a site (21 in Si or Ge), this method was 0.17 eV off on average, or 13% of the gap (32% at worst), and mostly too high, where guessing mid-gap is 25% off. Any that it didn't find in the gap (6) count as at its edge. That passed our mark. It gave no value for 2 more. For impurities of all sorts it missed our pass mark in Ge, since it lacked over a fifth of the levels and it often mistook the change from one guest to another: 30 levels were 23% of the gap off on average, and mostly too high. The tests of the method as it's run here weren't blind: the calculation, and our rules for which values count, were refined after results on those cases had been seen, though nothing was fitted to them."}, "values": {"host_band_gap_eV": 0.94, "stable_charges": [4, 2, 0, -2], "transition_levels": [{"charges": "+4/+2", "above_valence_band_eV": 0.0, "below_conduction_band_eV": 0.94}, {"charges": "+2/0", "above_valence_band_eV": 0.39, "below_conduction_band_eV": 0.55}, {"charges": "0/-2", "above_valence_band_eV": 0.58, "below_conduction_band_eV": 0.36}]}}}, "formation_energy_from_the_elements_in_mid_gap": {"about": "The guest comes from its element at 0 K, and any atom that it replaces returns to its own, so no compound limits their chemical potentials. The Fermi level is in the middle of HSE06's gap, and each method has its own lowest charge there. The elements have r²SCAN's structures and magnetic orders in each method, but for weak moments and moves worth under 0.05 eV, and any change that r²SCAN found in a larger supercell is added in each. Unless it's noted otherwise, the r²SCAN and rev-vdW-DF2 values are VASP's, shifted by our DFT code's difference from it on single points in r²SCAN. The HSE06 value comes from the same code and supercells as its levels, with no dispersion forces. The rev-vdW-DF2 value comes from single points in VASP on r²SCAN's structures and spins, at each charge within 0.5 eV of the lowest in r²SCAN. HSE06's and rev-vdW-DF2's formation energies haven't been checked against measurements. The charge in mid-gap is 0 in r²SCAN+rVV10, 0 in HSE06, −2 in rev-vdW-DF2. HSE06's value rests on elemental Pt, and a hybrid is poorly suited to a metal with partly filled d bands.", "r²SCAN+rVV10": {"program": "VASP, shifted towards our DFT code", "charge": 0, "energy_eV": 0.58}, "HSE06": {"program": "our DFT code", "charge": 0, "energy_eV": 0.09, "by_charge_with_fermi_level_at_valence_band_top_eV": {"+4": -0.87, "+2": -0.83, "0": 0.09, "−2": 1.42}}, "rev-vdW-DF2": {"program": "VASP, shifted towards our DFT code", "charge": -2, "energy_eV": 0.93}, "agreement": {"on_the_sign": "too near zero to tell", "spread_eV": 0.84, "spread_as_percent_of_the_mean_size": 158}}, "explaining_quantities": {"about": "These are for the first supercell, and the charges that came out stable, except those whose energy is only an estimate. Each functional relaxes from the last one's structure, and stops once it's predicted to gain under 8 meV more (16 in r²SCAN, after its first step), so distances may be a few hundredths of an Å off its own minimum, or still the last one's. One k-point can split bonds that should be equal, by as much as 6% for a soft centre in a narrow gap, and so a splitting of that size doesn't show a real distortion. A guest's move off its site may be false too. Orbitals are Kohn–Sham ones at the supercell's one k-point, which misses the band edges, and count from that functional's own valence-band top with no correction for the cell's charge, so they aren't transition levels. The nearest atoms needn't all be bonded.", "host_band_edges_on_r²SCAN+rVV10's_structure_with_the_mean_potentials_aligned": {"r²SCAN+rVV10": {"valence_band_top_eV": 0.0, "conduction_band_bottom_eV": 0.74}, "HSE06": {"valence_band_top_eV": -0.15, "conduction_band_bottom_eV": 0.91}}, "host_static_permittivity_in_r²SCAN_principal_values": [13.2, 77.5, 100.7], "r²SCAN+rVV10": {"moments_and_shares": "within VASP's atomic spheres", "by_charge": {"+4": {"nearest_atoms_Å": {"Se": [2.5, 2.54, 2.54, 2.54, 2.58, 2.58]}, "largest_move_of_a_host_atom_Å": 3.0, "the_cell's_moment_μB": 0, "highest_filled_orbital": {"eV": -0.11, "percent_on_the_guest": 3}, "lowest_empty_orbital": {"eV": 0.73, "percent_on_the_guest": 1}}, "+2": {"nearest_atoms_Å": {"As": [2.32], "Se": [2.4, 2.43, 2.51]}, "largest_move_of_a_host_atom_Å": 0.59, "the_cell's_moment_μB": 0, "highest_filled_orbital": {"eV": -0.14, "percent_on_the_guest": 9}, "lowest_empty_orbital": {"eV": 0.7, "percent_on_the_guest": 19}}, "0": {"nearest_atoms_Å": {"As": [2.37, 2.38], "Se": [2.4, 2.6]}, "largest_move_of_a_host_atom_Å": 0.7, "the_cell's_moment_μB": 0, "highest_filled_orbital": {"eV": -0.1, "percent_on_the_guest": 4}, "lowest_empty_orbital": {"eV": 1.1, "percent_on_the_guest": 9}}, "-2": {"nearest_atoms_Å": {"Se": [2.42, 2.42], "As": [2.46, 2.46]}, "largest_move_of_a_host_atom_Å": 0.74, "the_cell's_moment_μB": 0, "highest_filled_orbital": {"eV": 0.1, "percent_on_the_guest": 4}, "lowest_empty_orbital": {"eV": 1.04, "percent_on_the_guest": 0}}}}, "HSE06": {"moments_and_shares": "Hirshfeld's and Voronoi's, in our DFT code", "by_charge": {"+4": {"nearest_atoms_Å": {"Se": [2.46, 2.53, 2.53, 2.54, 2.55, 2.55]}, "largest_move_of_a_host_atom_Å": 2.99, "the_cell's_moment_μB": 0, "highest_filled_orbital": {"eV": -0.12, "percent_on_the_guest": 2}, "lowest_empty_orbital": {"eV": 1.15, "percent_on_the_guest": 0}}, "+2": {"nearest_atoms_Å": {"As": [2.32], "Se": [2.4, 2.44, 2.5]}, "largest_move_of_a_host_atom_Å": 0.69, "the_cell's_moment_μB": 0, "highest_filled_orbital": {"eV": -0.17, "percent_on_the_guest": 5}, "lowest_empty_orbital": {"eV": 1.16, "percent_on_the_guest": 11}}, "0": {"nearest_atoms_Å": {"As": [2.37, 2.37], "Se": [2.4, 2.57]}, "largest_move_of_a_host_atom_Å": 0.75, "the_cell's_moment_μB": 0, "highest_filled_orbital": {"eV": -0.14, "percent_on_the_guest": 4}, "lowest_empty_orbital": {"eV": 1.56, "percent_on_the_guest": 6}}, "-2": {"nearest_atoms_Å": {"Se": [2.42, 2.42], "As": [2.46, 2.46]}, "largest_move_of_a_host_atom_Å": 0.73, "the_cell's_moment_μB": 0, "highest_filled_orbital": {"eV": 0.07, "percent_on_the_guest": 3}, "lowest_empty_orbital": {"eV": 1.43, "percent_on_the_guest": 0}}}}, "DD-RSH-CAM": {"moments_and_shares": "Hirshfeld's and Voronoi's, in our DFT code", "by_charge": {"+4": {"nearest_atoms_Å": {"Se": [2.46, 2.53, 2.53, 2.55, 2.56, 2.56]}, "largest_move_of_a_host_atom_Å": 3.0, "the_cell's_moment_μB": 0, "highest_filled_orbital": {"eV": -0.12, "percent_on_the_guest": 1}, "lowest_empty_orbital": {"eV": 1.02, "percent_on_the_guest": 1}}, "+2": {"nearest_atoms_Å": {"As": [2.32], "Se": [2.41, 2.43, 2.5]}, "largest_move_of_a_host_atom_Å": 0.63, "the_cell's_moment_μB": 0, "highest_filled_orbital": {"eV": -0.18, "percent_on_the_guest": 3}, "lowest_empty_orbital": {"eV": 1.05, "percent_on_the_guest": 11}}, "0": {"nearest_atoms_Å": {"As": [2.38, 2.38], "Se": [2.4, 2.6]}, "largest_move_of_a_host_atom_Å": 0.7, "the_cell's_moment_μB": 0, "highest_filled_orbital": {"eV": -0.13, "percent_on_the_guest": 3}, "lowest_empty_orbital": {"eV": 1.44, "percent_on_the_guest": 5}}, "-2": {"nearest_atoms_Å": {"Se": [2.42, 2.42], "As": [2.46, 2.46]}, "largest_move_of_a_host_atom_Å": 0.74, "the_cell's_moment_μB": 0, "highest_filled_orbital": {"eV": 0.09, "percent_on_the_guest": 3}, "lowest_empty_orbital": {"eV": 1.32, "percent_on_the_guest": 0}}}}}, "structure": {"host": {"relaxed_in": "r²SCAN+rVV10", "relaxed_by": "our DFT code", "cell": {"a": 13.681, "b": 3.733, "c": 9.505, "beta": 94.74}, "sites": [["As", "4i", 0.1153, 0, 0.4327], ["As", "4i", 0.2954, 0, 0.8623], ["Se", "4i", 0.131, 0, 0.966], ["Se", "4i", 0.2728, 0, 0.3345], ["Se", "4i", 0.4666, 0, 0.7111]], "starting_structure": "a measured one from the Crystallography Open Database"}, "defect_in_r²SCAN+rVV10": {"supercell_vectors_Å": [[-0.808, 0.0, 9.471], [6.841, -9.333, 0.016], [6.841, 9.333, 0.016]], "the_16_nearest_atoms_from_the_guest_by_charge_Å": {"+4": [["Se", 2.21, 0.0, -1.17], ["Se", -0.71, 1.78, -1.66], ["Se", -0.71, -1.78, -1.66], ["Se", -2.21, 0.0, 1.25], ["Se", 0.97, -1.71, 1.67], ["Se", 0.97, 1.71, 1.67], ["As", 2.77, 0.0, 1.64], ["As", 1.48, -1.99, -2.75], ["As", -1.46, -1.81, 2.88], ["As", -1.45, 1.81, 2.89], ["As", 1.47, 2.0, -2.76], ["As", 0.15, -3.88, 0.09], ["As", 0.15, 3.88, 0.08], ["As", -2.02, 0.0, -3.83], ["Se", -2.19, 3.78, 1.2], ["Se", -2.2, -3.78, 1.2]], "+2": [["As", 1.88, -1.35, 0.0], ["Se", -0.8, -0.9, 2.08], ["Se", 0.97, 1.44, -1.69], ["Se", -2.23, 0.97, -0.62], ["Se", -0.32, 2.92, 1.89], ["Se", 1.18, -2.98, -1.59], ["As", 2.02, 3.01, 0.23], ["Se", -2.35, -2.74, -0.76], ["As", 0.81, 1.25, 3.45], ["Se", 2.93, 1.02, 2.39], ["Se", -0.87, -0.86, -3.76], ["As", -3.18, -0.86, -2.31], ["As", 0.28, -2.87, 2.91], ["Se", 2.5, -2.58, 1.99], ["Se", 4.08, -0.73, -0.64], ["As", 3.38, 1.02, -2.41]], "0": [["As", -1.85, 1.38, -0.51], ["As", 1.28, 1.49, -1.34], ["Se", -1.19, -1.51, 1.44], ["Se", 2.26, -1.05, 0.73], ["As", 0.65, -2.81, -1.77], ["Se", -0.14, -1.08, -3.24], ["Se", -1.08, 3.11, 1.06], ["As", -2.25, -2.9, -0.27], ["Se", 0.65, 0.91, 3.54], ["Se", 2.28, 2.91, 0.39], ["As", 2.97, 0.82, 2.6], ["Se", -0.03, 2.94, -2.77], ["Se", -4.04, 0.91, 0.53], ["Se", 3.23, 0.9, -2.49], ["As", -3.63, -0.81, 2.37], ["Se", -3.61, -0.9, -2.6]], "-2": [["Se", 0.97, 0.92, -2.02], ["Se", -0.98, -0.92, 2.01], ["As", 2.31, -0.73, 0.45], ["As", -2.32, 0.72, -0.43], ["Se", 0.43, -2.76, -1.63], ["Se", -0.47, 2.75, 1.65], ["As", 1.8, 2.77, 0.72], ["As", -1.85, -2.79, -0.71], ["As", 0.23, 0.87, 3.4], ["As", -0.27, -0.89, -3.39], ["Se", 2.93, 0.98, 2.07], ["Se", -2.96, -0.98, -2.06], ["Se", 2.61, -2.64, 1.99], ["Se", -2.64, 2.64, -1.96], ["As", -0.25, 2.71, -3.33], ["As", 0.22, -2.73, 3.35]]}}}, "notes": {"on all the methods": ["Charges from +4 to −2 were calculated, in a supercell of 50 atoms whose images lie 9.5 Å apart. There, at one mean-value k-point, away from Γ, VASP relaxed 261 defect structures with PBEsol, and then, with r²SCAN+rVV10, the best at each charge that the defect held. A relaxation stops, often at its first step in the second functional, once it is predicted to gain under 4 meV more in the first or 8 meV in the second (16 after its first step), and that gain is counted. One that runs out of steps may have up to 50 meV left. The size correction (after Kumagai and Oba) uses a static permittivity of 13 to 101 by axis. Of the structures in PBEsol, 168 began from random places, at charges of +4, +3, +2, +1, 0, −1 and −2, and 15 of these came to no usable end. An earlier best structure at each such charge was also relaxed further in PBEsol, towards a tolerance of 0.2 meV. Where PBEsol left other forms near the best there, the lowest few were relaxed in r²SCAN+rVV10 too. Last, five in PBEsol began from the best structure of a nearby charge. That stage, with its finds carried to nearby charges, lowered the first supercell's own state by 0.14 eV at +3, 0.26 eV at +2, 0.38 eV at +1, 0.31 eV at 0, 0.76 eV at −1 and 0.71 eV at −2. Since the first supercell's size can decide between close structures, six more of them, at charges of +4, +3, +2 and 0, were relaxed in r²SCAN+rVV10 in a larger one too. No clearly lower state came of that. After all that, one more structure was supplied, since other runs of ours suggested a lower state or a further stable charge. At +4 there was one that we had reached by relaxations, at this charge or others, from a starting structure with the guest in a host atom's place and that atom beside it. That one was relaxed in r²SCAN+rVV10 in the first supercell and, if it was sound there, in the larger one, which decides. That lowered r²SCAN+rVV10's own state by 0.18 eV at +4. Each form that we had reached so was also tried in PBEsol at any nearby charge where it seemed promising, and only the best were supplied.", "But for what was supplied, only its likeliest places and some random ones were calculated, so a lower one may have been missed.", "A guest that takes a host atom's site, and leaves that atom between the others, can count as this defect too, but the search often misses such forms. The values aren't compared with those of the two as separate defects, which may cost less.", "At a charge of +4 it has in effect taken one As's site in the first supercell, so the atom without a site is the host's.", "Only the nearest neighbours are listed, so longer bonds may be left out.", "Every value leaves out spin–orbit coupling, which in r²SCAN+rVV10 hardly changes the host's gap. It is strong in the 5d shell of Pt, so any level or spin that involves that shell is less sure.", "The host was relaxed with its symmetry kept. On a coarser k-mesh that both codes took, VASP's gap with the supercell's PAW files differs from our DFT code's in HSE06 by −0.013 eV (−1.2%), and in DD-RSH-CAM by +0.009 eV (+0.9%).", "DD-RSH-CAM's share of exact exchange comes from the electronic permittivity in r²SCAN, and wasn't made self-consistent. Fitted to the screening in the random-phase approximation on r²SCAN's bands, its inverse range is 1.22 Å⁻¹.", "The search can still miss a lower structure. In 91 settled defects of a random sample, twelve further random starting structures at each charge that they held lowered the least energy at some Fermi level by over 0.1 eV in 11, in r²SCAN's first supercell. The median of those falls was 0.4 eV (17% of the gap), and the largest 1.9 eV. Counting unstable charges too, 27 of 424 states fell by over 0.1 eV. This record's search had one more round than was tested there, and how often that still misses a structure wasn't measured.", "At a charge of +3, +2, +1 and 0, the search's last stage replaced its earlier state, for a gain of under 0.5 eV. That earlier state could still be the lower in a larger supercell or a hybrid.", "To scale any error here, 0.1 eV is 9.4% of this crystal's gap in HSE06. The tests and other runs of ours that the methods' notes cite mostly used earlier builds of the programs."], "on r²SCAN+rVV10": ["Aligned by the mean electrostatic potential, HSE06's valence-band top lies 0.15 eV below r²SCAN+rVV10's, and its conduction-band bottom 0.17 eV above r²SCAN+rVV10's, whose gap is 0.74 eV with the supercell's settings. Unless it is said below, a deep level stays put while those edges move, so its depth changes by that edge's shift.", "With r²SCAN+rVV10, VASP also relaxed the states that are stable or nearly so in a larger supercell, of 100 atoms whose images lie 13.7 Å apart, and corrected them likewise. That changed their energies by +0.59 eV at +4, +0.27 eV at +3, +0.13 eV at +2, +0.30 eV at +1, +0.32 eV at 0, +0.24 eV at −1 and +0.04 eV at −2. In that cell they and the perfect crystal were last relaxed with four k-points in place of one, which by itself changed their energies by up to 0.09 eV. The results include those changes, while the structures and the relaxation that follows a capture are the first cell's. Any other charge takes the change of the nearest one that was repeated. Counting from the valence-band top, the first cell alone gave (+4/0) at 0.31 eV; (0/−2) at 0.72 eV. A still larger cell might move (+4/+2), (0/−2) and the formation energy by up to as much again, either way.", "The level (+4/+2) takes more than one electron at once (negative U), and there the charge +3 lies 0.15 eV higher. The level (+2/0) takes more than one electron at once (negative U), and there the charge +1 lies 0.31 eV higher. The level (0/−2) takes more than one electron at once (negative U), and there the charge −1 lies 0.28 eV higher.", "At a charge of +4, it has 6 Se at 2.50 to 2.58 Å, and one As atom has moved 3.0 Å away from it. At a charge of +2, it has 1 As at 2.32 Å and 3 Se at 2.40 to 2.51 Å. At a charge of 0, it has 2 As at 2.37 Å and 2 Se at 2.40 to 2.60 Å, and one Se atom has moved 0.7 Å away from it. At a charge of −2, it has 2 Se at 2.42 Å and 2 As at 2.46 Å, and 2 Se atoms have moved 0.7 Å away from it.", "From its element at 0 K, whatever else that would form, it costs 1.27 eV less.", "At a charge of +1 the defect can capture a hole from the valence-band top, which frees 0.70 eV. The atoms then rearrange, by 51.5 amu^½ Å in mass-weighted distance. An atom moves by 1.5 Å or more, even to the nearest copy of the final structure. Any error in HSE06's gap passes into these energies. This capture is at the level (+2/+1), 0.70 eV above the valence-band top and 0.36 eV below the conduction-band bottom. That isn't among the levels above, since the state at a charge of +1 misses being stable by 0.31 eV where it comes nearest. In that state, with one unpaired electron and 57% of the atoms' spin on one Pt and one Se, it has 2 As at 2.37 to 2.42 Å and 3 Se at 2.42 to 2.68 Å, and 2 As atoms have moved 0.6 to 0.7 Å off their sites. With the atoms held, the captured hole's level lies near its band as the supercell's own run has that, which needn't be at the edge from which these energies count. So it may be mixed with that band's states, which would weaken the forces, and the relaxation energy, the phonons' energy, the Huang–Rhys factor, the barrier and any emission aren't settled. One pair of parabolas doesn't describe so long a move, so the phonons' energy, the Huang–Rhys factor and the barrier can't be trusted. This isn't the light of a transition within Pt's own d or f shells, which wasn't calculated. In our tests of an earlier version of this method in GaN, emission peaks were 0.15 to 0.9 eV too low, or 4 to 26% of its gap. This capture's relaxation rests on one k-point in the first supercell, and has no usable check on more. ", "At a charge of −2 at least one starting structure didn't settle, or moved atoms too far out for this cell, and is left out. Where Pt has a partly filled d or f shell, its levels are less sure, since r²SCAN misplaces such a shell. That near the valence-band top, and at so high a charge, (+4/+2) may not lie in the gap at all, given the error of the correction for the cell's size.", "The level (+4/+2) lies inside r²SCAN's own valence band, and would leave the gap if it moved with that edge to HSE06's.", "The chemical potentials rest on energies at 0 K in r²SCAN+rVV10, by our DFT code, of the elements, the host and any competing phases, each relaxed within its symmetry and searched for lower magnetic states in small cells. Those phases were picked from lists of known and predicted crystals by earlier calculations and learned potentials' estimates, so one may have been missed. Unmeasured cells that seem to be only the host with a little of the guest weren't counted."], "on HSE06": ["Our DFT code then relaxed the perfect cell and ten of the defect's structures in HSE06, on the same lattice but without dispersion forces. The perfect cell's atoms moved by up to 0.03 Å, which gained 0.09 eV, and the defect's structures were given the same moves beforehand. The valence-band top and the gap of 1.02 eV are HSE06's by our DFT code for the crystal's own cell, whose atoms were relaxed likewise, but on a k-mesh and with its symmetry kept. That narrowed the gap by 0.04 eV.", "At each structure's end our DFT code searched for a lower electronic state, with the net spin free. The atoms were held in that search, so it can miss a state that is lower only once they have moved. For the states that count it found none more than 0.03 eV lower.", "At a charge of +2 the defect was also relaxed from the structure and spin that it has in DD-RSH-CAM, which gave no clearly lower state that it holds tightly. Last, this hybrid relaxed the defect straight from each supplied structure. At +4 that gave the state that counts, whose gain on relaxing is from there.", "With r²SCAN+rVV10, VASP also relaxed the states that are stable or nearly so in a larger supercell, of 100 atoms whose images lie 13.7 Å apart, and corrected them likewise. That changed their energies by +0.59 eV at +4, +0.27 eV at +3, +0.13 eV at +2, +0.30 eV at +1, +0.32 eV at 0, +0.24 eV at −1 and +0.04 eV at −2. In that cell they and the perfect crystal were last relaxed with four k-points in place of one, which by itself changed their energies by up to 0.09 eV. HSE06 wasn't run in that cell, and its energies at those charges are given the same changes. A still larger cell might move a level by up to as much again, either way. Any other charge takes the change of the nearest one that was repeated.", "As the Fermi level rises through the gap, the defect's charge goes from +4 to +2, then 0, then −2. (+4/+2) lies 0.02 eV above the valence-band top and 1.00 eV below the conduction-band bottom. It takes more than one electron at once (negative U), and there the charge +3 lies 0.35 eV higher. (+2/0) lies 0.46 eV above the valence-band top and 0.56 eV below the conduction-band bottom. It takes more than one electron at once (negative U), and there the charge +1 lies 0.49 eV higher. (0/−2) lies 0.66 eV above the valence-band top and 0.36 eV below the conduction-band bottom. It takes more than one electron at once (negative U), and there the charge −1 lies 0.44 eV higher.", "Counting from the valence-band top, the study from r²SCAN+rVV10's energies, in HSE06's gap of 1.06 eV on r²SCAN's structure, has (+4/+2) at 0.10 eV; (+2/0) at 0.39 eV; (0/−2) at 0.58 eV.", "At a charge of +4, it has 6 Se at 2.46 to 2.55 Å, and one As atom has moved 3.0 Å away from it. At a charge of +2, it has 1 As at 2.32 Å and 3 Se at 2.40 to 2.50 Å. At a charge of 0, it has 2 As at 2.37 Å and 2 Se at 2.40 to 2.57 Å, and 2 As atoms have moved 0.7 to 0.8 Å off their sites. At a charge of −2, it has 2 Se at 2.42 Å and 2 As at 2.46 Å, and 2 Se atoms have moved 0.7 Å away from it.", "The defect's own relaxation in HSE06 gained 0.06 eV at +4, 0.06 eV at +3, 0.21 eV at +2, 0.06 eV at +1, 0.09 eV at 0, 0.04 eV at −1 and 0.08 eV at −2.", "The following capture's numbers are only for information, and aren't settled, since one of its two states isn't counted as stable. At a charge of +4 the defect can capture an electron from the conduction-band bottom, which frees 0.66 eV. Its luminescence isn't settled, since with the atoms held the charge of +3 didn't stay on the defect, so these numbers are only for information. The atoms then rearrange, by 46.6 amu^½ Å in mass-weighted distance, and give 0.21 eV to phonons, so the emission peaks at 0.44 eV. An atom moves by 1.5 Å or more, even to the nearest copy of the final structure. Any error in HSE06's gap passes into these energies. So this capture's relaxation may include a step from one well to another, which one pair of parabolas doesn't describe, and no phonon energy, Huang–Rhys factor, barrier or width is given. This capture is at the level (+4/+3), 0.36 eV above the valence-band top and 0.66 eV below the conduction-band bottom. That isn't among the levels above, since the state at a charge of +3 misses being stable by 0.35 eV where it comes nearest. In that state, with one unpaired electron and 30% of the atoms' spin on one Pt, it has 1 As at 2.43 Å and 5 Se at 2.53 to 2.69 Å. The guest has a host atom's site at a charge of +4 but not at +3, so the zero-phonon line and any relaxation energy include that rearrangement, which a capture may not bring about.", "At a charge of −2 at least one starting structure didn't settle, or moved atoms too far out for this cell, and is left out. Where Pt has a partly filled d or f shell, its levels are less sure, since its starting structures and spins come mostly from semilocal functionals, and a hybrid too can misplace such a shell. That near the valence-band top, and at so high a charge, (+4/+2) may not lie in the gap at all, given the error of the correction for the cell's size."], "on DD-RSH-CAM": ["Our DFT code then relaxed the perfect cell and ten of the defect's structures in DD-RSH-CAM, on the same lattice but without dispersion forces. The perfect cell's atoms moved by up to 0.02 Å, which gained 0.05 eV, and the defect's structures were given the same moves beforehand. The valence-band top and the gap of 0.94 eV are DD-RSH-CAM's by our DFT code for the crystal's own cell, whose atoms were relaxed likewise, but on a k-mesh and with its symmetry kept. That narrowed the gap by 0.02 eV. DD-RSH-CAM's share of exact exchange falls from 100% at short range to 6% at long range, which is the inverse of the crystal's electronic permittivity, and is half way between at 0.4 Å.", "At each structure's end our DFT code searched for a lower electronic state, with the net spin free. The atoms were held in that search, so it can miss a state that is lower only once they have moved. For the states that count it found none more than 0.03 eV lower.", "At a charge of +2 the defect was also relaxed from the structure and spin that it has in HSE06, which gave no clearly lower state that it holds tightly. Last, this hybrid relaxed the defect straight from each supplied structure. At +4 that gave the state that counts, whose gain on relaxing is from there.", "With r²SCAN+rVV10, VASP also relaxed the states that are stable or nearly so in a larger supercell, of 100 atoms whose images lie 13.7 Å apart, and corrected them likewise. That changed their energies by +0.59 eV at +4, +0.27 eV at +3, +0.13 eV at +2, +0.30 eV at +1, +0.32 eV at 0, +0.24 eV at −1 and +0.04 eV at −2. In that cell they and the perfect crystal were last relaxed with four k-points in place of one, which by itself changed their energies by up to 0.09 eV. DD-RSH-CAM wasn't run in that cell, and its energies at those charges are given the same changes. A still larger cell might move a level by up to as much again, either way. Any other charge takes the change of the nearest one that was repeated.", "As the Fermi level rises through the gap, the defect's charge goes from +4 to +2, then 0, then −2. (+4/+2) lies 0.00 eV above the valence-band top and 0.94 eV below the conduction-band bottom. It takes more than one electron at once (negative U), and there the charge +3 lies 0.24 eV higher. (+2/0) lies 0.39 eV above the valence-band top and 0.55 eV below the conduction-band bottom. It takes more than one electron at once (negative U), and there the charge +1 lies 0.43 eV higher. (0/−2) lies 0.58 eV above the valence-band top and 0.36 eV below the conduction-band bottom. It takes more than one electron at once (negative U), and there the charge −1 lies 0.39 eV higher.", "Counting from the valence-band top, the study from r²SCAN+rVV10's energies, in HSE06's gap of 1.1 eV, has (+4/+2) at 0.10 eV; (+2/0) at 0.39 eV; (0/−2) at 0.58 eV. That puts (+4/+2) 0.97 eV, (+2/0) 0.67 eV and (0/−2) 0.48 eV below HSE06's conduction-band bottom.", "At a charge of +4, it has 6 Se at 2.46 to 2.56 Å, and one As atom has moved 3.0 Å away from it. At a charge of +2, it has 1 As at 2.32 Å and 3 Se at 2.41 to 2.50 Å. At a charge of 0, it has 2 As at 2.38 Å and 2 Se at 2.40 to 2.60 Å, and 2 As atoms have moved 0.6 to 0.7 Å off their sites. At a charge of −2, it has 2 Se at 2.42 Å and 2 As at 2.46 Å, and 2 Se atoms have moved 0.7 Å away from it.", "The defect's own relaxation in DD-RSH-CAM gained 0.03 eV at +4, 0.03 eV at +3, 0.07 eV at +2, 0.03 eV at +1, 0.03 eV at 0, 0.03 eV at −1 and 0.04 eV at −2.", "The following capture's numbers are only for information, and aren't settled, since one of its two states isn't counted as stable. At a charge of +4 the defect can capture an electron from the conduction-band bottom, which frees 0.70 eV. Its luminescence isn't settled, since with the atoms held the charge of +3 didn't stay on the defect, so these numbers are only for information. The atoms then rearrange, by 46.4 amu^½ Å in mass-weighted distance, and give 0.22 eV to phonons, so the emission peaks at 0.48 eV. An atom moves by 1.5 Å or more, even to the nearest copy of the final structure. Any error in DD-RSH-CAM's gap passes into these energies. So this capture's relaxation may include a step from one well to another, which one pair of parabolas doesn't describe, and no phonon energy, Huang–Rhys factor, barrier or width is given. This capture is at the level (+4/+3), 0.24 eV above the valence-band top and 0.70 eV below the conduction-band bottom. That isn't among the levels above, since the state at a charge of +3 misses being stable by 0.24 eV where it comes nearest. In that state, with one unpaired electron and 31% of the atoms' spin on one Pt, it has 1 As at 2.42 Å and 5 Se at 2.53 to 2.70 Å. The guest has a host atom's site at a charge of +4 but not at +3, so the zero-phonon line and any relaxation energy include that rearrangement, which a capture may not bring about.", "At a charge of −2 at least one starting structure didn't settle, or moved atoms too far out for this cell, and is left out. Where Pt has a partly filled d or f shell, its levels are less sure, since its starting structures and spins come mostly from semilocal functionals, and a hybrid too can misplace such a shell. That near the valence-band top, and at so high a charge, (+4/+2) may not lie in the gap at all, given the error of the correction for the cell's size."]}, "run_times": ["HSE06 single point, with a search for lower states, in our DFT code (50 atoms): 201 s on 8 vCPUs (Intel Xeon).", "HSE06 relaxation, with a search for lower states, in our DFT code, 11 runs (50 to 51 atoms): 228 to 884 s each on 8 vCPUs (AMD EPYC, Intel Xeon).", "HSE06 band edges of the host in our DFT code, 2 runs (10 atoms): 59 to 85 s each on 16 vCPUs (Intel Xeon).", "HSE06 relaxation of the host's own cell in our DFT code (10 atoms): 69 s on 8 vCPUs (AMD EPYC).", "DD-RSH-CAM single point, with a search for lower states, in our DFT code (50 atoms): 426 s on 8 vCPUs (Intel Xeon).", "DD-RSH-CAM relaxation, with a search for lower states, in our DFT code, 10 runs (50 to 51 atoms): 400 to 2,482 s each on 8 vCPUs (AMD EPYC, Intel Xeon).", "DD-RSH-CAM band edges of the host in our DFT code, 2 runs (10 atoms): 74 to 125 s each on 16 vCPUs (Intel Xeon).", "DD-RSH-CAM relaxation of the host's own cell in our DFT code (10 atoms): 66 s on 8 vCPUs (AMD EPYC).", "HSE06 relaxation, with a search for lower states, in our DFT code, 2 runs (51 atoms): 20 to 24 s each on one H100.", "HSE06 single point, with a search for lower states, in our DFT code (51 atoms): 13 s on one H100.", "DD-RSH-CAM relaxation, with a search for lower states, in our DFT code, 2 runs (51 atoms): 29 s each on one H100.", "DD-RSH-CAM single point, with a search for lower states, in our DFT code (51 atoms): 25 s on one H100.", "HSE06 single point of a reference in our DFT code (1 atoms): 9 s on 8 vCPUs (AMD EPYC).", "r²SCAN+rVV10 single point, with a search for lower states, in our DFT code, 5 runs (50 to 51 atoms): 60 to 123 s each on 8 vCPUs (AMD EPYC, AMD EPYC 9755, Intel Xeon).", "r²SCAN+rVV10 single point of a reference in our DFT code (1 atoms): 4 s on 8 vCPUs (AMD EPYC).", "G₀W₀ of the host in our DFT code (10 atoms): 71 s on 16 vCPUs (AMD EPYC).", "G₀W₀ of a doped supercell in our DFT code, 2 runs (51 atoms): 72 to 143 s each on 16 vCPUs (AMD EPYC, AMD EPYC 9755)."]}